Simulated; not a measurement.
{"formula": "Cd2CoBr6", "space_group": "P-31m", "property": "Bader charges", "method": {"name": "r²SCAN+U+rVV10 (U = 2.3 eV on Co), with Bader's analysis of the density", "program": "our DFT code", "known_error": "In our tests on over 100 crystals, our DFT code's and VASP's mean charges of an element differed by 0.01 e in the median, and by about 0.3 e at most, in perchlorates, where our DFT code's match a calculation with all the electrons."}, "notes": ["A Bader charge is not an oxidation state: in a salt it's usually smaller, and in an alloy it also counts how the atoms share the space.", "Our own script averages the atoms' charges, and gives any maximum of the density on a bond between two like atoms of a non-metal or metalloid to those atoms.", "The remaining notes are on the crystal's structure and ground state.", "In our tests on five chlorides and bromides, the gap in r²SCAN with a U was up to 1.5 eV too narrow.", "r²SCAN+U+rVV10 can choose the wrong magnetic order, or give one to a crystal that really has none."], "values": {"mean_charges_e": {"Cd": 1.08, "Co": 1.14, "Br": -0.55}, "mean_basin_volumes_Å3": {"Cd": 16.8, "Co": 11.7, "Br": 33.6}}, "structure": {"cell": {"a": 6.776, "c": 6.232}, "sites": [["Cd", "2c", "1/3", "2/3", 0], ["Co", "1a", 0, 0, 0], ["Br", "6k", 0.3164, 0, 0.2432]], "relaxed_in": "r²SCAN+U+rVV10 (U = 2.3 eV on Co)", "starting_structure": "a calculated one, made by putting other elements into a structure from the Materials Project or the Crystallography Open Database and relaxing it with the learned potential PET-OMat"}, "ground_state": {"method": "r²SCAN+U+rVV10", "program": "our DFT code", "energy_above_hull_meV_per_atom": 9, "magnetic_order": "antiferromagnetic"}, "run_times": {"this_property": ["Our DFT code, r²SCAN+U+rVV10 single point with Bader charges (18 atoms, 75 k-points, spin-polarised): 13 s on 16 vCPUs (AMD EPYC)."]}}